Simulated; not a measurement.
{"subject": "a clean grain boundary", "material": "Hf (hcp)", "boundary": "(22-45)[1-100] symmetric tilt boundary", "method": "Plane-wave PAW DFT in our DFT code, at 0 K, without vibrations or spin–orbit coupling. The cell is a periodic bicrystal of 86 atoms, with two equivalent boundaries about 14 Å apart. r²SCAN relaxed its atoms (to 0.01 eV/Å, from a shaken start in place of the program's test for saddles) and its third vector, with the other two held at r²SCAN's bulk lattice. The boundary's energy is the bicrystal's excess over the perfect crystal, on the same k-points in the plane. The work of separation is the energy to part one boundary into two faces in the same repeat, so it has no plastic work and no larger reconstruction. The faces are as the cut leaves them, and may keep part of the boundary. r²SCAN relaxed the faces on a coarser mesh, and their energy is on the bicrystal's. The values in PBEsol and RPBE are single points on r²SCAN's structures, scaled evenly to each method's own bulk volume. The bicrystal's mesh has 48 k-points, a Gaussian smearing of 0.15 eV is extrapolated to none, and the smooth cutoff's middle is 450 eV in r²SCAN, 450 eV in PBEsol and 450 eV in RPBE. The search for lower electronic states was on for these energies.", "search": "Potentials only proposed the structures. 582 trials, many with annealing, varied the grains' slide and the boundary's number of atoms, in repeats of up to 2 coincidence cells. Most ran on the learned potential NEP89, and the learned potential PET-MAD ranked the best. The first two searches, which were independent, ended on the same energy. r²SCAN relaxed 4 candidates, and this is the lowest that ended soundly, or the simplest within 0.003 J/m² plus 0.7% of it. The cut is the weakest that the potential found among 79 flat and wavy ones, with the two weakest compared in r²SCAN.", "lab_check": "This sort missed its lab check, of clean boundaries in metals. The median of three of our higher-energy boundaries stood for a polycrystal. The energies were measured hot, and ours are at 0 K. Works of separation are unchecked.", "our_tests": "These are of samples from all our crystals. Of 62 boundaries searched again, about three times as long and from other seeds, 4 fell by 3 to 5% in energy and no other by over 1%. In 30, grains 1.7 times as thick changed the energy by 1.3% on average (at most 6.5%), and the excess volume by 0.03 Å (10% of its mean). Relaxing 13 again, with no symmetry and the program's own tolerances and test for saddles, left 12 within 0.5%, while one grain of the other transformed. On six, VASP's r²SCAN was within 3% of our DFT code's in the work of separation, and in the energy within 4%, or 0.003 J/m² for a twin of 0.02.", "doubts": ["Some of these results are doubtful; see the notes after them."], "geometry": {"relation": "The upper grain is the lower one turned by 180° about the boundary's normal.", "disorientation_deg": 77, "lower_grain's_directions": {"x": "[1-100]", "y": "[5 5 -10 -12]"}, "r²SCAN_lattice_constants_A": [3.198, 3.198, 5.047], "in_series": ["symmetric tilt about [1-100], at 103° (the tilt angle, which is 0° on (0001))"]}, "boundary_energy_J_m2": {"r²SCAN": 0.903, "PBEsol": 0.867, "RPBE": 0.86}, "work_of_separation_J_m2": {"r²SCAN": 3.47, "PBEsol": 3.47, "RPBE": 2.86}, "agreement": "The methods agree on the sign of the boundary's energy, and span 5% of r²SCAN's value. The methods agree on the sign of the work of separation, and span 18% of r²SCAN's value.", "r²SCAN_plain_faces": {"about": "r²SCAN relaxed the perfect crystal's slab, 14 Å thick or more and in its smallest repeat, at the flat cut on this plane that the potential found weakest. Where the grains' planes differ, it's the mean of their two slabs. The work to those faces is the work of that cleaving less the boundary's energy.", "work_of_cleaving_the_perfect_crystal_J_m2": 4.35, "work_of_separation_to_those_faces_J_m2": 3.45}, "r²SCAN_form": {"about": "A bond joins atoms within 3.84 Å. An atom is disturbed if its nearest shells, of twelve or more atoms, lie, as a root mean square, over a tenth of the shortest bond from their places in either grain. A hole's radius is the distance from its middle to the nearest nucleus. Counts are for one boundary.", "excess_volume_A3_per_A2": 0.07, "repeat_in_coincidence_cells": 1, "repeat's_area_A2": 71.3, "the_boundary's_plane_is": "no mirror or glide plane", "disturbed_atoms_per_nm2": 33.6, "net_bonds_missing_per_nm2": 4.2, "bonds_cut_in_separation_per_nm2": 42.1, "shortest_distances_A": {"bicrystal": {"Hf–Hf": 2.75}, "bulk": {"Hf–Hf": 3.13}}, "roomiest_hole's_radius_A": {"bicrystal": 2.25, "bulk": 2.24}}, "r²SCAN_sites": {"about": "The 12 most disturbed of the boundary's unlike sites, and then the bulk's.", "columns": ["element", "height_over_the_boundary_A", "in_each_repeat", "bonds", "shortest_bond_A", "mean_bond_A", "voronoi_volume_A3"], "rows": [["Hf", 0.18, 1, 11, 2.75, 3.11, 20.9], ["Hf", 0.19, 1, 11, 2.99, 3.25, 24.7], ["Hf", 0.23, 1, 12, 2.97, 3.22, 22.8], ["Hf", 0.11, 1, 12, 2.92, 3.18, 21.6], ["Hf", 0.2, 1, 11, 2.96, 3.24, 24.1], ["Hf", -1.22, 1, 11, 2.8, 3.09, 20.5], ["Hf", 1.31, 1, 12, 2.92, 3.19, 22.2], ["Hf", -1.42, 1, 12, 3.0, 3.26, 24.0], ["Hf", 1.34, 1, 13, 2.92, 3.25, 21.9], ["Hf", -2.45, 1, 12, 2.89, 3.14, 20.9], ["Hf", -1.36, 1, 11, 2.97, 3.16, 22.8], ["Hf", 2.14, 1, 11, 2.75, 3.12, 21.4], ["Hf", "bulk", null, 12, 3.13, 3.16, 22.4]]}, "r²SCAN_other_forms": [{"repeat_in_coincidence_cells": 1, "boundary_energy_J_m2": 0.914, "excess_volume_A3_per_A2": 0.12}, {"repeat_in_coincidence_cells": 1, "boundary_energy_J_m2": 0.933, "excess_volume_A3_per_A2": 0.17}], "r²SCAN_structure": {"about": "The relaxed bicrystal, in Cartesian Å. One boundary lies at z = 13.54, and the other at about 0.", "cell": [[5.54, 0.0, 0.0], [-2.77, 12.877, 0.0], [0.0, 0.0, 27.089]], "atoms": ["Hf 0.44 2.30 0.11", "Hf -0.81 5.13 0.18", "Hf 1.97 6.29 0.19", "Hf 3.24 9.23 0.20", "Hf 2.20 12.22 0.23", "Hf 3.30 2.43 1.31", "Hf -0.55 12.39 1.34", "Hf 0.56 9.61 1.39", "Hf -0.32 7.00 2.14", "Hf 0.80 4.14 2.44", "Hf -0.11 1.00 2.78", "Hf 3.12 10.74 2.87", "Hf 2.40 7.80 3.12", "Hf 3.54 4.93 3.53", "Hf 2.46 2.08 4.09", "Hf 0.59 11.99 4.19", "Hf -0.22 8.99 4.45", "Hf 0.66 5.92 4.94", "Hf -0.31 2.96 5.23", "Hf -2.13 12.85 5.45", "Hf 2.42 9.92 5.73", "Hf 3.46 6.98 5.99", "Hf 2.56 4.01 6.47", "Hf 3.34 1.00 6.79", "Hf -0.28 10.86 6.94", "Hf 0.67 7.89 7.35", "Hf -0.30 5.00 7.78", "Hf 0.60 2.08 8.07", "Hf 2.54 11.96 8.21", "Hf 3.45 8.88 8.46", "Hf 2.49 5.90 8.93", "Hf 3.41 3.03 9.35", "Hf 2.41 0.09 9.53", "Hf 0.68 9.98 9.65", "Hf -0.36 6.81 10.45", "Hf 0.56 3.87 10.70", "Hf 5.23 0.87 10.81", "Hf -2.18 10.79 10.91", "Hf 2.40 7.90 11.10", "Hf 3.03 5.13 12.12", "Hf 2.73 2.12 12.19", "Hf 0.21 12.04 12.28", "Hf 0.03 9.12 12.32", "Hf 2.33 10.58 13.66", "Hf 3.58 7.75 13.73", "Hf 0.80 6.58 13.73", "Hf -0.47 3.65 13.75", "Hf 0.57 0.66 13.78", "Hf -0.53 10.45 14.86", "Hf 3.32 0.49 14.88", "Hf 2.21 3.27 14.93", "Hf 3.09 5.87 15.69", "Hf 1.97 8.73 15.99", "Hf 2.88 11.88 16.32", "Hf -0.35 2.13 16.41", "Hf 0.37 5.08 16.66", "Hf -0.77 7.95 17.08", "Hf 0.31 10.79 17.64", "Hf 2.18 0.89 17.73", "Hf 2.99 3.89 18.00", "Hf 2.11 6.96 18.49", "Hf 3.08 9.92 18.78", "Hf 4.90 0.03 19.00", "Hf 0.35 2.96 19.27", "Hf -0.69 5.90 19.54", "Hf 0.21 8.87 20.01", "Hf -0.57 11.88 20.34", "Hf 3.05 2.02 20.48", "Hf 2.10 4.98 20.89", "Hf 3.07 7.88 21.32", "Hf 2.17 10.80 21.61", "Hf 0.23 0.91 21.76", "Hf -0.68 3.99 22.01", "Hf 0.28 6.97 22.48", "Hf -0.64 9.84 22.89", "Hf 0.36 12.78 23.07", "Hf 2.09 2.90 23.20", "Hf 3.13 6.06 24.00", "Hf 2.21 9.00 24.24", "Hf -2.46 12.01 24.36", "Hf 4.95 2.09 24.45", "Hf 0.37 4.97 24.64", "Hf -0.26 7.74 25.66", "Hf 0.04 10.76 25.73", "Hf 2.56 0.84 25.83", "Hf 2.74 3.76 25.87"]}, "notes_on_the_results": {"doubts": ["The grains are distorted even in their middles (an atom's neighbours lie up to 0.17 Å from their places), so the two boundaries interact. ", "Its other forms may differ from it only in their grains' thickness.", "56% of the cell's atoms fit neither grain, so this is a wide layer, perhaps of another phase, whose energy needn't be a sharp boundary's and may depend on the cell.", "In r²SCAN the cleaved cell is spin-polarised."]}, "run_times": ["search for the boundary's low forms, on the learned potential NEP89 (in LAMMPS) and the learned potential PET-MAD, 2 runs: 364 to 444 s each on 16 vCPUs (AMD EPYC).", "r²SCAN relaxation of the bulk, in our DFT code (2 atoms): 24 s on 16 vCPUs (AMD EPYC).", "r²SCAN relaxation of one form of the boundary, with single points of it and of the perfect crystal, in our DFT code, 3 runs (84 to 86 atoms): 645 to 2,021 s each on 16 vCPUs (AMD EPYC, Intel Xeon).", "r²SCAN relaxation of one form of the boundary, with single points of it and of the perfect crystal, in our DFT code (170 atoms): 878 s on 32 vCPUs (AMD EPYC).", "r²SCAN single points of the bicrystal and the perfect crystal, in our DFT code, 3 runs (84 to 86 atoms): 88 to 92 s each on one H100.", "search for the weakest cut, on the learned potential PET-MAD (86 atoms): 77 s on 16 vCPUs (AMD EPYC).", "r²SCAN relaxation and single point of the cleaved cell, in our DFT code, 3 runs (46 to 86 atoms): 288 to 571 s each on one H100.", "r²SCAN relaxation and single point of the cleaved cell, in our DFT code, in which at least one calculation stopped for want of memory (86 atoms): 1,498 s on 16 vCPUs (AMD EPYC).", "PBEsol relaxation of the bulk, in our DFT code (2 atoms): 19 s on 16 vCPUs (AMD EPYC).", "PBEsol single points of the bicrystal and the perfect crystal, in our DFT code (86 atoms): 51 s on one H100.", "PBEsol single point of the cleaved cell, in our DFT code (86 atoms): 54 s on one H100.", "RPBE relaxation of the bulk, in our DFT code (2 atoms): 31 s on 16 vCPUs (Intel Xeon).", "RPBE single points of the bicrystal and the perfect crystal, in our DFT code (86 atoms): 50 s on one H100.", "RPBE single point of the cleaved cell, in our DFT code (86 atoms): 167 s on one H100.", "search for the perfect crystal's weakest flat cut, on the learned potential PET-MAD (46 atoms): 25 s on 8 vCPUs (AMD EPYC)."]}